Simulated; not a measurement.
{"material": "amorphous Zn₀.₆Al₀.₄O₁.₂ on GaN", "family": "amorphous insulators on GaN and silicon carbide", "design": {"channel": "GaN", "host": "Zn", "guest": "Al", "share": 0.4, "nitrogen": 0}, "what": "one periodic stack of amorphous Zn₀.₆Al₀.₄O₁.₂ and GaN(0001), with two interfaces", "formula": "Al26Ga120Zn39H18N120O87", "method": "Quenched from the melt with the learned potential PET-MAD, and partly relaxed in r²SCAN with the channel's inner planes held. The barriers use this stack's line-up, HSE06 edges for the channel, and dielectric-dependent PBE0 edges for the vibrating glass. The channel is two mirrored halves, whose backs are capped with hydrogen and face each other across a gap.", "check_against_measurements": {"summary": "Barriers for holes were compared with 18 photoemission values from three groups, mostly of simple oxides on GaN. A change of insulator within one group's values was 0.63 eV off, against 1.03 eV for predicting no change, but among the metal oxides alone it was hardly better than predicting no change. Barriers for electrons failed the same check (1.6 eV off, no better than no change), and oxynitrides, the interface's own dipole and the other properties are unchecked.", "properties": {"barrier for holes": {"bar": "missed, with an error in a change of 0.63 eV, where 0.5 was allowed and predicting no change gives 1.03", "least_change_taken_as_resolved": "0.65 eV"}}, "failed": {"barrier for electrons": "an error in a change of 1.63 eV, against a bar of 0.50 and 1.60 for predicting no change"}}, "known_limit": "Against 12 measured cases on GaN and SiC, ten of this method's conduction edges were within about 0.8 eV, as often high as low. MgO's was about 3 eV too low, and that of an oxide of Al and Ti 1.5 eV too high. So a change in the barrier for electrons between insulators was no better than predicting none.", "caveats": ["By our own rule, a cell is partly crystallised if its cations' strongest Bragg peak is over half a perfect crystal's. Glassy ones have 0.15 to 0.4 of it, and some lie between.", "The hybrid's gaps of these glasses can miss those of real films by about 2 eV either way. Silica's is 9.9 eV against a measured 8.9 (Afanas'ev and Stesmans, 2000), and MgO's barriers on GaN are 2.3 eV for holes and 0.1 for electrons, against a measured 1.2 and 2.8 (Supardan and colleagues, 2019)."], "against_photoemission": "This very pair wasn't compared. In the check's ZnO on GaN, the barrier for holes is 0.71 eV below one group's measured value. This design may miss by another amount.", "quench_ps": 14.4, "partly_crystallised": false, "strongest_bragg_peak_of_the_cations": 0.246, "barriers_ev": {"electrons": 0.726, "holes": 0.852}, "r2scan_gap_at_one_k_point_ev": 1.664, "largest_force_left_ev_angstrom": 0.087, "structure_from_learned_potential": {"lattice_angstrom": [[9.567, 5.524, 0.0], [-9.567, 5.524, 0.0], [0.0, 0.0, 48.321]], "sites_fractional": [["Ga", 0.9995, 0.4971, 0.5809], ["Ga", 0.1684, 0.832, 0.5806], ["Ga", 0.0028, 0.0001, 0.5825], ["Ga", 0.1631, 0.3273, 0.5808], ["Ga", 0.3358, 0.6669, 0.5804], ["Ga", 0.3371, 0.1682, 0.5809], ["Ga", 0.4993, 0.5067, 0.5787], ["Ga", 0.6705, 0.8333, 0.5795], ["Ga", 0.4954, 0.9943, 0.58], ["Ga", 0.6646, 0.3345, 0.579], ["Ga", 0.8347, 0.6671, 0.5777], ["Ga", 0.8234, 0.16, 0.5842], ["N", 0.1671, 0.6639, 0.5674], ["N", 0.3327, 0.0004, 0.5674], ["N", 0.1682, 0.1639, 0.5679], ["N", 0.3268, 0.4969, 0.5672], ["N", 0.5016, 0.8317, 0.5667], ["N", 0.4982, 0.3366, 0.5672], ["N", 0.6687, 0.6676, 0.5655], ["N", 0.8382, 0.0042, 0.5685], ["N", 0.6621, 0.164, 0.5679], ["N", 0.8338, 0.4982, 0.5666], ["N", 0.0038, 0.836, 0.5675], ["N", 0.9939, 0.3255, 0.5693], ["Ga", 0.1667, 0.6661, 0.527], ["Ga", 0.3332, 0.0001, 0.5269], ["Ga", 0.1667, 0.1659, 0.5273], ["Ga", 0.3319, 0.4996, 0.5268], ["Ga", 0.5001, 0.8329, 0.5266], ["Ga", 0.4995, 0.3336, 0.5267], ["Ga", 0.6669, 0.667, 0.5259], ["Ga", 0.8348, 0.0015, 0.5276], ["Ga", 0.6667, 0.166, 0.5272], ["Ga", 0.8337, 0.4996, 0.5264], ["Ga", 0.0012, 0.8347, 0.5269], ["Ga", 0.9986, 0.3316, 0.5279], ["N", 0.0, 0.5, 0.5137], ["N", 0.1667, 0.8333, 0.5137], ["N", 0.0, 0.0, 0.5137], ["N", 0.1667, 0.3333, 0.5137], ["N", 0.3333, 0.6667, 0.5137], ["N", 0.3333, 0.1667, 0.5137], ["N", 0.5, 0.5, 0.5137], ["N", 0.6667, 0.8333, 0.5137], ["N", 0.5, 0.0, 0.5137], ["N", 0.6667, 0.3333, 0.5137], ["N", 0.8333, 0.6667, 0.5137], ["N", 0.8333, 0.1667, 0.5137], ["Ga", 0.0, 0.5, 0.4731], ["Ga", 0.1667, 0.8333, 0.4731], ["Ga", 0.0, 0.0, 0.4731], ["Ga", 0.1667, 0.3333, 0.4731], ["Ga", 0.3333, 0.6667, 0.4731], ["Ga", 0.3333, 0.1667, 0.4731], ["Ga", 0.5, 0.5, 0.4731], ["Ga", 0.6667, 0.8333, 0.4731], ["Ga", 0.5, 0.0, 0.4731], ["Ga", 0.6667, 0.3333, 0.4731], ["Ga", 0.8333, 0.6667, 0.4731], ["Ga", 0.8333, 0.1667, 0.4731], ["N", 0.1667, 0.6667, 0.4599], ["N", 0.3333, 1.0, 0.4599], ["N", 0.1667, 0.1667, 0.4599], ["N", 0.3333, 0.5, 0.4599], ["N", 0.5, 0.8333, 0.4599], ["N", 0.5, 0.3333, 0.4599], ["N", 0.6667, 0.6667, 0.4599], ["N", 0.8333, 1.0, 0.4599], ["N", 0.6667, 0.1667, 0.4599], ["N", 0.8333, 0.5, 0.4599], ["N", 0.0, 0.8333, 0.4599], ["N", 1.0, 0.3333, 0.4599], ["Ga", 0.1667, 0.6667, 0.4194], ["Ga", 0.3333, 1.0, 0.4194], ["Ga", 0.1667, 0.1667, 0.4194], ["Ga", 0.3333, 0.5, 0.4194], ["Ga", 0.5, 0.8333, 0.4194], ["Ga", 0.5, 0.3333, 0.4194], ["Ga", 0.6667, 0.6667, 0.4194], ["Ga", 0.8333, 1.0, 0.4194], ["Ga", 0.6667, 0.1667, 0.4194], ["Ga", 0.8333, 0.5, 0.4194], ["Ga", 0.0, 0.8333, 0.4194], ["Ga", 1.0, 0.3333, 0.4194], ["N", 0.0, 0.5, 0.4062], ["N", 0.1667, 0.8333, 0.4062], ["N", 0.0, 0.0, 0.4062], ["N", 0.1667, 0.3333, 0.4062], ["N", 0.3333, 0.6667, 0.4062], ["N", 0.3333, 0.1667, 0.4062], ["N", 0.5, 0.5, 0.4062], ["N", 0.6667, 0.8333, 0.4062], ["N", 0.5, 0.0, 0.4062], ["N", 0.6667, 0.3333, 0.4062], ["N", 0.8333, 0.6667, 0.4062], ["N", 0.8333, 0.1667, 0.4062], ["Ga", 0.0, 0.5, 0.3657], ["Ga", 0.1667, 0.8333, 0.3657], ["Ga", 0.0, 0.0, 0.3657], ["Ga", 0.1667, 0.3333, 0.3657], ["Ga", 0.3333, 0.6667, 0.3657], ["Ga", 0.3333, 0.1667, 0.3657], ["Ga", 0.5, 0.5, 0.3657], ["Ga", 0.6667, 0.8333, 0.3657], ["Ga", 0.5, 0.0, 0.3657], ["Ga", 0.6667, 0.3333, 0.3657], ["Ga", 0.8333, 0.6667, 0.3657], ["Ga", 0.8333, 0.1667, 0.3657], ["N", 0.1667, 0.6667, 0.3524], ["N", 0.3333, 1.0, 0.3524], ["N", 0.1667, 0.1667, 0.3524], ["N", 0.3333, 0.5, 0.3524], ["N", 0.5, 0.8333, 0.3524], ["N", 0.5, 0.3333, 0.3524], ["N", 0.6667, 0.6667, 0.3524], ["N", 0.8333, 1.0, 0.3524], ["N", 0.6667, 0.1667, 0.3524], ["N", 0.8333, 0.5, 0.3524], ["N", 0.0, 0.8333, 0.3524], ["N", 1.0, 0.3333, 0.3524], ["H", 0.3333, 1.0, 0.3313], ["H", 0.1667, 0.1667, 0.3313], ["H", 0.3333, 0.5, 0.3313], ["H", 0.5, 0.8333, 0.3313], ["H", 0.6667, 0.6667, 0.3313], ["H", 0.6667, 0.1667, 0.3313], ["H", 0.8333, 0.5, 0.3313], ["H", 0.0, 0.8333, 0.3313], ["H", 1.0, 0.3333, 0.3313], ["Ga", 0.0001, 0.5005, 0.0004], ["Ga", 0.1656, 0.8336, 0.0017], ["Ga", 0.0057, 0.005, 0.001], ["Ga", 0.1717, 0.3348, 0.9989], ["Ga", 0.3344, 0.6676, 0.0028], ["Ga", 0.3384, 0.1716, 0.9981], ["Ga", 0.5032, 0.5076, 0.0], ["Ga", 0.6755, 0.8433, 0.9995], ["Ga", 0.4989, 0.999, 0.9979], ["Ga", 0.6686, 0.3336, 0.9991], ["Ga", 0.832, 0.6673, 0.0017], ["Ga", 0.8343, 0.1675, 0.0005], ["N", 0.1664, 0.6667, 0.0144], ["N", 0.3339, 0.0023, 0.0125], ["N", 0.1737, 0.1711, 0.0132], ["N", 0.3355, 0.5013, 0.0138], ["N", 0.5051, 0.8359, 0.0127], ["N", 0.5043, 0.34, 0.0121], ["N", 0.6689, 0.673, 0.0132], ["N", 0.8381, 0.0045, 0.0142], ["N", 0.6647, 0.1648, 0.0127], ["N", 0.8321, 0.5001, 0.0137], ["N", 0.9998, 0.8344, 0.0135], ["N", 0.0039, 0.335, 0.0124], ["Ga", 0.1661, 0.6663, 0.0544], ["Ga", 0.3341, 0.0011, 0.0532], ["Ga", 0.1684, 0.1678, 0.0535], ["Ga", 0.3334, 0.4994, 0.054], ["Ga", 0.5016, 0.8347, 0.0535], ["Ga", 0.5006, 0.3341, 0.053], ["Ga", 0.6666, 0.6676, 0.0538], ["Ga", 0.8338, 0.0005, 0.0541], ["Ga", 0.6661, 0.1661, 0.0532], ["Ga", 0.8327, 0.4994, 0.0539], ["Ga", 0.0001, 0.8337, 0.0541], ["Ga", 0.001, 0.3335, 0.0533], ["N", 0.0, 0.5, 0.067], ["N", 0.1667, 0.8333, 0.067], ["N", 0.0, 0.0, 0.067], ["N", 0.1667, 0.3333, 0.067], ["N", 0.3333, 0.6667, 0.067], ["N", 0.3333, 0.1667, 0.067], ["N", 0.5, 0.5, 0.067], ["N", 0.6667, 0.8333, 0.067], ["N", 0.5, 0.0, 0.067], ["N", 0.6667, 0.3333, 0.067], ["N", 0.8333, 0.6667, 0.067], ["N", 0.8333, 0.1667, 0.067], ["Ga", 0.0, 0.5, 0.1075], ["Ga", 0.1667, 0.8333, 0.1075], ["Ga", 0.0, 0.0, 0.1075], ["Ga", 0.1667, 0.3333, 0.1075], ["Ga", 0.3333, 0.6667, 0.1075], ["Ga", 0.3333, 0.1667, 0.1075], ["Ga", 0.5, 0.5, 0.1075], ["Ga", 0.6667, 0.8333, 0.1075], ["Ga", 0.5, 0.0, 0.1075], ["Ga", 0.6667, 0.3333, 0.1075], ["Ga", 0.8333, 0.6667, 0.1075], ["Ga", 0.8333, 0.1667, 0.1075], ["N", 0.1667, 0.6667, 0.1207], ["N", 0.3333, 1.0, 0.1207], ["N", 0.1667, 0.1667, 0.1207], ["N", 0.3333, 0.5, 0.1207], ["N", 0.5, 0.8333, 0.1207], ["N", 0.5, 0.3333, 0.1207], ["N", 0.6667, 0.6667, 0.1207], ["N", 0.8333, 1.0, 0.1207], ["N", 0.6667, 0.1667, 0.1207], ["N", 0.8333, 0.5, 0.1207], ["N", 0.0, 0.8333, 0.1207], ["N", 1.0, 0.3333, 0.1207], ["Ga", 0.1667, 0.6667, 0.1612], ["Ga", 0.3333, 1.0, 0.1612], ["Ga", 0.1667, 0.1667, 0.1612], ["Ga", 0.3333, 0.5, 0.1612], ["Ga", 0.5, 0.8333, 0.1612], ["Ga", 0.5, 0.3333, 0.1612], ["Ga", 0.6667, 0.6667, 0.1612], ["Ga", 0.8333, 1.0, 0.1612], ["Ga", 0.6667, 0.1667, 0.1612], ["Ga", 0.8333, 0.5, 0.1612], ["Ga", 0.0, 0.8333, 0.1612], ["Ga", 1.0, 0.3333, 0.1612], ["N", 0.0, 0.5, 0.1745], ["N", 0.1667, 0.8333, 0.1745], ["N", 0.0, 0.0, 0.1745], ["N", 0.1667, 0.3333, 0.1745], ["N", 0.3333, 0.6667, 0.1745], ["N", 0.3333, 0.1667, 0.1745], ["N", 0.5, 0.5, 0.1745], ["N", 0.6667, 0.8333, 0.1745], ["N", 0.5, 0.0, 0.1745], ["N", 0.6667, 0.3333, 0.1745], ["N", 0.8333, 0.6667, 0.1745], ["N", 0.8333, 0.1667, 0.1745], ["Ga", 0.0, 0.5, 0.215], ["Ga", 0.1667, 0.8333, 0.215], ["Ga", 0.0, 0.0, 0.215], ["Ga", 0.1667, 0.3333, 0.215], ["Ga", 0.3333, 0.6667, 0.215], ["Ga", 0.3333, 0.1667, 0.215], ["Ga", 0.5, 0.5, 0.215], ["Ga", 0.6667, 0.8333, 0.215], ["Ga", 0.5, 0.0, 0.215], ["Ga", 0.6667, 0.3333, 0.215], ["Ga", 0.8333, 0.6667, 0.215], ["Ga", 0.8333, 0.1667, 0.215], ["N", 0.1667, 0.6667, 0.2282], ["N", 0.3333, 1.0, 0.2282], ["N", 0.1667, 0.1667, 0.2282], ["N", 0.3333, 0.5, 0.2282], ["N", 0.5, 0.8333, 0.2282], ["N", 0.5, 0.3333, 0.2282], ["N", 0.6667, 0.6667, 0.2282], ["N", 0.8333, 1.0, 0.2282], ["N", 0.6667, 0.1667, 0.2282], ["N", 0.8333, 0.5, 0.2282], ["N", 0.0, 0.8333, 0.2282], ["N", 1.0, 0.3333, 0.2282], ["H", 0.3333, 1.0, 0.2493], ["H", 0.1667, 0.1667, 0.2493], ["H", 0.3333, 0.5, 0.2493], ["H", 0.5, 0.8333, 0.2493], ["H", 0.6667, 0.6667, 0.2493], ["H", 0.6667, 0.1667, 0.2493], ["H", 0.8333, 0.5, 0.2493], ["H", 0.0, 0.8333, 0.2493], ["H", 1.0, 0.3333, 0.2493], ["O", 0.5644, 0.8719, 0.8154], ["O", 0.9183, 0.4391, 0.8312], ["Zn", 0.6181, 0.042, 0.7967], ["O", 0.3443, 0.1773, 0.6206], ["Al", 0.1814, 0.1605, 0.6352], ["Al", 0.8744, 0.036, 0.9466], ["Al", 0.3222, 0.8081, 0.6347], ["Zn", 0.094, 0.6359, 0.832], ["O", 0.5347, 0.2689, 0.7131], ["O", 0.9668, 0.501, 0.9629], ["O", 0.2615, 0.6499, 0.8149], ["Zn", 0.3686, 0.3911, 0.8967], ["O", 0.8977, 0.1899, 0.8565], ["O", 0.8999, 0.941, 0.8055], ["O", 0.5625, 0.1479, 0.6582], ["Al", 0.8921, 0.462, 0.7453], ["O", 0.2692, 0.7606, 0.7495], ["Zn", 0.4368, 0.1486, 0.8279], ["O", 0.7196, 0.4233, 0.7549], ["Zn", 0.5063, 0.9717, 0.9167], ["Zn", 0.932, 0.7737, 0.8583], ["Al", 0.6866, 0.6957, 0.9476], ["O", 0.9529, 0.7062, 0.6677], ["O", 0.165, 0.4485, 0.704], ["Zn", 0.6613, 0.8836, 0.6953], ["O", 0.2618, 0.7596, 0.6693], ["O", 0.3794, 0.0445, 0.7424], ["O", 0.1363, 0.9707, 0.7761], ["Zn", 0.9516, 0.5112, 0.8912], ["O", 0.3751, 0.1379, 0.863], ["O", 0.963, 0.5826, 0.717], ["O", 0.8406, 0.6729, 0.6159], ["O", 0.2166, 0.3576, 0.9613], ["O", 0.6555, 0.984, 0.896], ["Zn", 0.0198, 0.0254, 0.7205], ["O", 0.4552, 0.9529, 0.9612], ["Zn", 0.0174, 0.2563, 0.8915], ["Al", 0.5578, 0.5427, 0.6808], ["Zn", 0.3284, 0.1231, 0.7093], ["O", 0.5462, 0.3822, 0.9149], ["O", 0.972, 0.1109, 0.9168], ["O", 0.0259, 0.0078, 0.6219], ["O", 0.1026, 0.8994, 0.8784], ["Zn", 0.7058, 0.8184, 0.8179], ["Al", 0.518, 0.4738, 0.833], ["Zn", 0.1717, 0.1709, 0.9409], ["Zn", 0.1857, 0.8736, 0.7476], ["O", 0.8105, 0.167, 0.8016], ["O", 0.5151, 0.1476, 0.9122], ["Al", 0.203, 0.0789, 0.8762], ["O", 0.4442, 0.4681, 0.7114], ["Zn", 0.1025, 0.3625, 0.7453], ["Zn", 0.6353, 0.8098, 0.8838], ["Al", 0.5114, 0.2497, 0.9403], ["O", 0.661, 0.2804, 0.8629], ["Zn", 0.6841, 0.5555, 0.8939], ["O", 0.6516, 0.345, 0.6173], ["Zn", 0.94, 0.1146, 0.7861], ["O", 0.564, 0.8746, 0.659], ["O", 0.0118, 0.7557, 0.8228], ["O", 0.6644, 0.4685, 0.8194], ["Al", 0.5729, 0.4256, 0.7325], ["Al", 0.5507, 0.7237, 0.6398], ["Al", 0.6135, 0.0345, 0.6416], ["O", 0.3143, 0.6553, 0.964], ["Zn", 0.6635, 0.5337, 0.6307], ["O", 0.1418, 0.9344, 0.7115], ["O", 0.0261, 0.4687, 0.7655], ["O", 0.358, 0.679, 0.6197], ["O", 0.1186, 0.1254, 0.851], ["Al", 0.9757, 0.6558, 0.9501], ["O", 0.8251, 0.6673, 0.9621], ["Zn", 0.9865, 0.4216, 0.6958], ["Zn", 0.3225, 0.6514, 0.6911], ["Al", 0.303, 0.8, 0.9507], ["O", 0.8323, 0.1562, 0.9623], ["O", 0.4477, 0.3247, 0.7622], ["O", 0.5998, 0.5956, 0.753], ["O", 0.7008, 0.5587, 0.7051], ["O", 0.9867, 0.491, 0.6189], ["Zn", 0.2111, 0.6165, 0.7761], ["Zn", 0.0011, 0.6609, 0.6328], ["O", 0.5153, 0.5664, 0.9617], ["O", 0.1794, 0.8106, 0.6184], ["O", 0.2045, 0.3971, 0.8676], ["O", 0.2553, 0.1942, 0.9045], ["Zn", 0.2787, 0.1447, 0.7618], ["O", 0.6366, 0.0518, 0.7541], ["Zn", 0.5543, 0.2012, 0.7583], ["Zn", 0.4544, 0.9044, 0.7427], ["Zn", 0.837, 0.3183, 0.9444], ["O", 0.9515, 0.1581, 0.7472], ["Zn", 0.1303, 0.799, 0.6873], ["O", 0.357, 0.1892, 0.9602], ["O", 0.198, 0.19, 0.7283], ["O", 0.225, 0.1919, 0.6698], ["Al", 0.9271, 0.287, 0.8246], ["O", 0.0813, 0.2938, 0.8115], ["O", 0.4674, 0.961, 0.6182], ["Zn", 0.6632, 0.2252, 0.6942], ["O", 0.329, 0.5304, 0.9128], ["O", 0.5154, 0.1396, 0.7971], ["Zn", 0.8498, 0.8357, 0.6368], ["O", 0.5064, 0.5516, 0.6158], ["O", 0.5156, 0.4312, 0.8676], ["O", 0.8254, 0.8948, 0.7155], ["O", 0.3525, 0.3419, 0.8205], ["O", 0.6622, 0.3081, 0.9611], ["Al", 0.9902, 0.8485, 0.7948], ["O", 0.1451, 0.7903, 0.9634], ["O", 0.0149, 0.0301, 0.9637], ["Zn", 0.7221, 0.5505, 0.7833], ["O", 0.6793, 0.6992, 0.6606], ["O", 0.4358, 0.6937, 0.864], ["O", 0.9873, 0.6626, 0.9153], ["Zn", 0.7399, 0.1691, 0.8812], ["Zn", 0.8208, 0.3399, 0.6354], ["Al", 0.4536, 0.5936, 0.7366], ["O", 0.689, 0.8416, 0.6168], ["O", 0.4838, 0.745, 0.7184], ["O", 0.1775, 0.3078, 0.6193], ["O", 0.5234, 0.6184, 0.8166], ["Al", 0.519, 0.2609, 0.8846], ["O", 0.6761, 0.7021, 0.912], ["Zn", 0.3808, 0.426, 0.7838], ["O", 0.887, 0.3279, 0.9053], ["O", 0.7836, 0.8303, 0.8562], ["O", 0.828, 0.5686, 0.8689], ["Al", 0.2776, 0.5773, 0.8807], ["Al", 0.7895, 0.1324, 0.7329], ["Al", 0.7664, 0.4351, 0.8433], ["O", 0.7267, 0.8635, 0.9606], ["O", 0.8304, 0.4077, 0.6735], ["O", 0.7209, 0.08, 0.6992], ["Al", 0.1913, 0.2952, 0.8375], ["O", 0.4209, 0.5835, 0.6655], ["O", 0.3068, 0.5079, 0.7592], ["Zn", 0.1637, 0.787, 0.8953], ["Zn", 0.2464, 0.325, 0.6973], ["Al", 0.4313, 0.7111, 0.8274], ["O", 0.1423, 0.6165, 0.8729], ["Zn", 0.3153, 0.4772, 0.6343], ["Al", 0.3413, 0.5244, 0.9487], ["O", 0.5406, 0.403, 0.6597], ["O", 0.7714, 0.151, 0.6225], ["Zn", 0.9157, 0.0246, 0.8483], ["O", 0.8434, 0.3094, 0.7255], ["Zn", 0.7854, 0.7394, 0.7373], ["Al", 0.8491, 0.5655, 0.6897], ["O", 0.8779, 0.722, 0.7703], ["O", 0.3199, 0.8058, 0.9151], ["Al", 0.5046, 0.2516, 0.6412]]}, "structure_after_r2scan": {"lattice_angstrom": [[9.567, 5.524, 0.0], [-9.567, 5.524, 0.0], [0.0, 0.0, 48.321]], "sites_fractional": [["Ga", 0.9984, 0.4958, 0.5811], ["Ga", 0.1672, 0.8306, 0.5808], ["Ga", 0.0012, 0.9983, 0.5826], ["Ga", 0.1621, 0.3258, 0.5808], ["Ga", 0.3346, 0.6653, 0.5806], ["Ga", 0.3357, 0.1667, 0.581], ["Ga", 0.4985, 0.5053, 0.5788], ["Ga", 0.6694, 0.8318, 0.5798], ["Ga", 0.4945, 0.993, 0.5802], ["Ga", 0.6633, 0.3331, 0.5792], ["Ga", 0.8335, 0.6655, 0.5779], ["Ga", 0.8221, 0.1589, 0.5843], ["N", 0.1662, 0.6626, 0.5675], ["N", 0.3316, 0.9991, 0.5675], ["N", 0.1669, 0.1623, 0.5679], ["N", 0.326, 0.4957, 0.5672], ["N", 0.5007, 0.8305, 0.5668], ["N", 0.4969, 0.3351, 0.5671], ["N", 0.6679, 0.6666, 0.5655], ["N", 0.8369, 0.0029, 0.5686], ["N", 0.6611, 0.1629, 0.5679], ["N", 0.8327, 0.4968, 0.5666], ["N", 0.0027, 0.8345, 0.5676], ["N", 0.9931, 0.3243, 0.5693], ["Ga", 0.1666, 0.666, 0.5272], ["Ga", 0.3331, 0.0, 0.5271], ["Ga", 0.1666, 0.1657, 0.5273], ["Ga", 0.3319, 0.4996, 0.5269], ["Ga", 0.5001, 0.8329, 0.5268], ["Ga", 0.4994, 0.3335, 0.5268], ["Ga", 0.6669, 0.667, 0.526], ["Ga", 0.8346, 0.0015, 0.5278], ["Ga", 0.6665, 0.1658, 0.5273], ["Ga", 0.8336, 0.4996, 0.5266], ["Ga", 0.0011, 0.8346, 0.5271], ["Ga", 0.9984, 0.3315, 0.528], ["N", 0.0, 0.5, 0.5137], ["N", 0.1667, 0.8333, 0.5137], ["N", 0.0, 0.0, 0.5137], ["N", 0.1667, 0.3333, 0.5137], ["N", 0.3333, 0.6667, 0.5137], ["N", 0.3333, 0.1667, 0.5137], ["N", 0.5, 0.5, 0.5137], ["N", 0.6667, 0.8333, 0.5137], ["N", 0.5, 0.0, 0.5137], ["N", 0.6667, 0.3333, 0.5137], ["N", 0.8333, 0.6667, 0.5137], ["N", 0.8333, 0.1667, 0.5137], ["Ga", 0.0, 0.5, 0.4731], ["Ga", 0.1667, 0.8333, 0.4731], ["Ga", 0.0, 0.0, 0.4731], ["Ga", 0.1667, 0.3333, 0.4731], ["Ga", 0.3333, 0.6667, 0.4731], ["Ga", 0.3333, 0.1667, 0.4731], ["Ga", 0.5, 0.5, 0.4731], ["Ga", 0.6667, 0.8333, 0.4731], ["Ga", 0.5, 0.0, 0.4731], ["Ga", 0.6667, 0.3333, 0.4731], ["Ga", 0.8333, 0.6667, 0.4731], ["Ga", 0.8333, 0.1667, 0.4731], ["N", 0.1667, 0.6667, 0.4599], ["N", 0.3333, 1.0, 0.4599], ["N", 0.1667, 0.1667, 0.4599], ["N", 0.3333, 0.5, 0.4599], ["N", 0.5, 0.8333, 0.4599], ["N", 0.5, 0.3333, 0.4599], ["N", 0.6667, 0.6667, 0.4599], ["N", 0.8333, 1.0, 0.4599], ["N", 0.6667, 0.1667, 0.4599], ["N", 0.8333, 0.5, 0.4599], ["N", 0.0, 0.8333, 0.4599], ["N", 1.0, 0.3333, 0.4599], ["Ga", 0.1667, 0.6667, 0.4194], ["Ga", 0.3333, 1.0, 0.4194], ["Ga", 0.1667, 0.1667, 0.4194], ["Ga", 0.3333, 0.5, 0.4194], ["Ga", 0.5, 0.8333, 0.4194], ["Ga", 0.5, 0.3333, 0.4194], ["Ga", 0.6667, 0.6667, 0.4194], ["Ga", 0.8333, 1.0, 0.4194], ["Ga", 0.6667, 0.1667, 0.4194], ["Ga", 0.8333, 0.5, 0.4194], ["Ga", 0.0, 0.8333, 0.4194], ["Ga", 1.0, 0.3333, 0.4194], ["N", 0.0, 0.5, 0.4062], ["N", 0.1667, 0.8333, 0.4062], ["N", 0.0, 0.0, 0.4062], ["N", 0.1667, 0.3333, 0.4062], ["N", 0.3333, 0.6667, 0.4062], ["N", 0.3333, 0.1667, 0.4062], ["N", 0.5, 0.5, 0.4062], ["N", 0.6667, 0.8333, 0.4062], ["N", 0.5, 0.0, 0.4062], ["N", 0.6667, 0.3333, 0.4062], ["N", 0.8333, 0.6667, 0.4062], ["N", 0.8333, 0.1667, 0.4062], ["Ga", 0.0, 0.5, 0.3657], ["Ga", 0.1667, 0.8333, 0.3657], ["Ga", 0.0, 0.0, 0.3657], ["Ga", 0.1667, 0.3333, 0.3657], ["Ga", 0.3333, 0.6667, 0.3657], ["Ga", 0.3333, 0.1667, 0.3657], ["Ga", 0.5, 0.5, 0.3657], ["Ga", 0.6667, 0.8333, 0.3657], ["Ga", 0.5, 0.0, 0.3657], ["Ga", 0.6667, 0.3333, 0.3657], ["Ga", 0.8333, 0.6667, 0.3657], ["Ga", 0.8333, 0.1667, 0.3657], ["N", 0.1667, 0.6667, 0.3524], ["N", 0.3333, 1.0, 0.3524], ["N", 0.1667, 0.1667, 0.3524], ["N", 0.3333, 0.5, 0.3524], ["N", 0.5, 0.8333, 0.3524], ["N", 0.5, 0.3333, 0.3524], ["N", 0.6667, 0.6667, 0.3524], ["N", 0.8333, 1.0, 0.3524], ["N", 0.6667, 0.1667, 0.3524], ["N", 0.8333, 0.5, 0.3524], ["N", 0.0, 0.8333, 0.3524], ["N", 1.0, 0.3333, 0.3524], ["H", 0.3333, 1.0, 0.3313], ["H", 0.1667, 0.1667, 0.3313], ["H", 0.3333, 0.5, 0.3313], ["H", 0.5, 0.8333, 0.3313], ["H", 0.6667, 0.6667, 0.3313], ["H", 0.6667, 0.1667, 0.3313], ["H", 0.8333, 0.5, 0.3313], ["H", 0.0, 0.8333, 0.3313], ["H", 1.0, 0.3333, 0.3313], ["Ga", 0.9994, 0.5004, 0.0002], ["Ga", 0.1647, 0.8336, 0.0016], ["Ga", 0.0048, 0.0052, 0.0008], ["Ga", 0.1712, 0.3347, 0.9988], ["Ga", 0.3336, 0.6675, 0.0027], ["Ga", 0.3375, 0.1714, 0.998], ["Ga", 0.5022, 0.5075, 0.9999], ["Ga", 0.675, 0.8431, 0.9994], ["Ga", 0.4979, 0.9986, 0.9979], ["Ga", 0.6676, 0.3334, 0.9989], ["Ga", 0.8309, 0.667, 0.0016], ["Ga", 0.8335, 0.1674, 0.0002], ["N", 0.1658, 0.6667, 0.0144], ["N", 0.3331, 0.0022, 0.0126], ["N", 0.173, 0.171, 0.0132], ["N", 0.335, 0.5015, 0.0139], ["N", 0.5046, 0.8356, 0.0127], ["N", 0.5036, 0.3401, 0.0121], ["N", 0.6681, 0.6729, 0.0133], ["N", 0.8374, 0.0044, 0.0141], ["N", 0.6641, 0.1647, 0.0126], ["N", 0.8315, 0.5001, 0.0137], ["N", 0.999, 0.8345, 0.0135], ["N", 0.0033, 0.3351, 0.0123], ["Ga", 0.166, 0.6663, 0.0543], ["Ga", 0.334, 0.0011, 0.0532], ["Ga", 0.1683, 0.1678, 0.0533], ["Ga", 0.3333, 0.4994, 0.0539], ["Ga", 0.5016, 0.8347, 0.0534], ["Ga", 0.5005, 0.3341, 0.0529], ["Ga", 0.6665, 0.6677, 0.0538], ["Ga", 0.8337, 0.0005, 0.0539], ["Ga", 0.6659, 0.166, 0.0531], ["Ga", 0.8326, 0.4994, 0.0538], ["Ga", 1.0, 0.8338, 0.0539], ["Ga", 0.0009, 0.3335, 0.0532], ["N", 0.0, 0.5, 0.067], ["N", 0.1667, 0.8333, 0.067], ["N", 0.0, 0.0, 0.067], ["N", 0.1667, 0.3333, 0.067], ["N", 0.3333, 0.6667, 0.067], ["N", 0.3333, 0.1667, 0.067], ["N", 0.5, 0.5, 0.067], ["N", 0.6667, 0.8333, 0.067], ["N", 0.5, 0.0, 0.067], ["N", 0.6667, 0.3333, 0.067], ["N", 0.8333, 0.6667, 0.067], ["N", 0.8333, 0.1667, 0.067], ["Ga", 0.0, 0.5, 0.1075], ["Ga", 0.1667, 0.8333, 0.1075], ["Ga", 0.0, 0.0, 0.1075], ["Ga", 0.1667, 0.3333, 0.1075], ["Ga", 0.3333, 0.6667, 0.1075], ["Ga", 0.3333, 0.1667, 0.1075], ["Ga", 0.5, 0.5, 0.1075], ["Ga", 0.6667, 0.8333, 0.1075], ["Ga", 0.5, 0.0, 0.1075], ["Ga", 0.6667, 0.3333, 0.1075], ["Ga", 0.8333, 0.6667, 0.1075], ["Ga", 0.8333, 0.1667, 0.1075], ["N", 0.1667, 0.6667, 0.1207], ["N", 0.3333, 1.0, 0.1207], ["N", 0.1667, 0.1667, 0.1207], ["N", 0.3333, 0.5, 0.1207], ["N", 0.5, 0.8333, 0.1207], ["N", 0.5, 0.3333, 0.1207], ["N", 0.6667, 0.6667, 0.1207], ["N", 0.8333, 1.0, 0.1207], ["N", 0.6667, 0.1667, 0.1207], ["N", 0.8333, 0.5, 0.1207], ["N", 0.0, 0.8333, 0.1207], ["N", 1.0, 0.3333, 0.1207], ["Ga", 0.1667, 0.6667, 0.1612], ["Ga", 0.3333, 1.0, 0.1612], ["Ga", 0.1667, 0.1667, 0.1612], ["Ga", 0.3333, 0.5, 0.1612], ["Ga", 0.5, 0.8333, 0.1612], ["Ga", 0.5, 0.3333, 0.1612], ["Ga", 0.6667, 0.6667, 0.1612], ["Ga", 0.8333, 1.0, 0.1612], ["Ga", 0.6667, 0.1667, 0.1612], ["Ga", 0.8333, 0.5, 0.1612], ["Ga", 0.0, 0.8333, 0.1612], ["Ga", 1.0, 0.3333, 0.1612], ["N", 0.0, 0.5, 0.1745], ["N", 0.1667, 0.8333, 0.1745], ["N", 0.0, 0.0, 0.1745], ["N", 0.1667, 0.3333, 0.1745], ["N", 0.3333, 0.6667, 0.1745], ["N", 0.3333, 0.1667, 0.1745], ["N", 0.5, 0.5, 0.1745], ["N", 0.6667, 0.8333, 0.1745], ["N", 0.5, 0.0, 0.1745], ["N", 0.6667, 0.3333, 0.1745], ["N", 0.8333, 0.6667, 0.1745], ["N", 0.8333, 0.1667, 0.1745], ["Ga", 0.0, 0.5, 0.215], ["Ga", 0.1667, 0.8333, 0.215], ["Ga", 0.0, 0.0, 0.215], ["Ga", 0.1667, 0.3333, 0.215], ["Ga", 0.3333, 0.6667, 0.215], ["Ga", 0.3333, 0.1667, 0.215], ["Ga", 0.5, 0.5, 0.215], ["Ga", 0.6667, 0.8333, 0.215], ["Ga", 0.5, 0.0, 0.215], ["Ga", 0.6667, 0.3333, 0.215], ["Ga", 0.8333, 0.6667, 0.215], ["Ga", 0.8333, 0.1667, 0.215], ["N", 0.1667, 0.6667, 0.2282], ["N", 0.3333, 1.0, 0.2282], ["N", 0.1667, 0.1667, 0.2282], ["N", 0.3333, 0.5, 0.2282], ["N", 0.5, 0.8333, 0.2282], ["N", 0.5, 0.3333, 0.2282], ["N", 0.6667, 0.6667, 0.2282], ["N", 0.8333, 1.0, 0.2282], ["N", 0.6667, 0.1667, 0.2282], ["N", 0.8333, 0.5, 0.2282], ["N", 0.0, 0.8333, 0.2282], ["N", 1.0, 0.3333, 0.2282], ["H", 0.3333, 1.0, 0.2493], ["H", 0.1667, 0.1667, 0.2493], ["H", 0.3333, 0.5, 0.2493], ["H", 0.5, 0.8333, 0.2493], ["H", 0.6667, 0.6667, 0.2493], ["H", 0.6667, 0.1667, 0.2493], ["H", 0.8333, 0.5, 0.2493], ["H", 0.0, 0.8333, 0.2493], ["H", 1.0, 0.3333, 0.2493], ["O", 0.5633, 0.8704, 0.8162], ["O", 0.9131, 0.4369, 0.8312], ["Zn", 0.6164, 0.0356, 0.796], ["O", 0.3417, 0.1745, 0.6205], ["Al", 0.1787, 0.1573, 0.6353], ["Al", 0.8719, 0.0356, 0.9462], ["Al", 0.3205, 0.8047, 0.635], ["Zn", 0.0896, 0.6338, 0.832], ["O", 0.5296, 0.2652, 0.7131], ["O", 0.9643, 0.4999, 0.9628], ["O", 0.2587, 0.6505, 0.8149], ["Zn", 0.3626, 0.3897, 0.8963], ["O", 0.8895, 0.1858, 0.8558], ["O", 0.8953, 0.9388, 0.8058], ["O", 0.5585, 0.1449, 0.6583], ["Al", 0.8865, 0.4583, 0.7456], ["O", 0.2644, 0.7544, 0.7487], ["Zn", 0.444, 0.1402, 0.8296], ["O", 0.7135, 0.4187, 0.755], ["Zn", 0.5028, 0.9706, 0.9167], ["Zn", 0.9277, 0.7709, 0.8584], ["Al", 0.684, 0.695, 0.9474], ["O", 0.9481, 0.7025, 0.6678], ["O", 0.16, 0.4435, 0.7038], ["Zn", 0.6567, 0.8808, 0.6957], ["O", 0.257, 0.7537, 0.6692], ["O", 0.3769, 0.0399, 0.7428], ["O", 0.1286, 0.9647, 0.7756], ["Zn", 0.9461, 0.5094, 0.8909], ["O", 0.3709, 0.1339, 0.8632], ["O", 0.9578, 0.5781, 0.7171], ["O", 0.8392, 0.6703, 0.616], ["O", 0.216, 0.3576, 0.9614], ["O", 0.6526, 0.9821, 0.8964], ["Zn", 0.0167, 0.0204, 0.721], ["O", 0.4509, 0.9508, 0.9614], ["Zn", 0.0104, 0.2544, 0.8908], ["Al", 0.5537, 0.5388, 0.6812], ["Zn", 0.3251, 0.1188, 0.7099], ["O", 0.5426, 0.3809, 0.915], ["O", 0.9698, 0.1114, 0.9165], ["O", 0.0235, 0.0051, 0.6218], ["O", 0.0977, 0.8982, 0.8785], ["Zn", 0.7019, 0.8122, 0.8181], ["Al", 0.5122, 0.471, 0.833], ["Zn", 0.1683, 0.1702, 0.9404], ["Zn", 0.1825, 0.869, 0.7476], ["O", 0.8073, 0.1689, 0.8002], ["O", 0.5133, 0.1471, 0.9122], ["Al", 0.199, 0.0774, 0.876], ["O", 0.439, 0.4638, 0.7115], ["Zn", 0.096, 0.3605, 0.7458], ["Zn", 0.6306, 0.8079, 0.8837], ["Al", 0.5091, 0.2487, 0.9402], ["O", 0.6535, 0.2763, 0.8623], ["Zn", 0.6778, 0.553, 0.8938], ["O", 0.6478, 0.3423, 0.6173], ["Zn", 0.9359, 0.1118, 0.786], ["O", 0.5608, 0.872, 0.6589], ["O", 0.0074, 0.7531, 0.8228], ["O", 0.6574, 0.4638, 0.8194], ["Al", 0.5677, 0.4208, 0.7327], ["Al", 0.5492, 0.7217, 0.6402], ["Al", 0.6103, 0.0323, 0.6419], ["O", 0.312, 0.6545, 0.964], ["Zn", 0.6623, 0.5322, 0.6312], ["O", 0.1385, 0.9295, 0.7114], ["O", 0.0211, 0.4675, 0.7659], ["O", 0.356, 0.676, 0.6197], ["O", 0.1138, 0.1254, 0.8513], ["Al", 0.9721, 0.6541, 0.9499], ["O", 0.822, 0.6661, 0.9621], ["Zn", 0.9815, 0.4173, 0.6963], ["Zn", 0.3162, 0.6447, 0.6913], ["Al", 0.2993, 0.7984, 0.9505], ["O", 0.8305, 0.1557, 0.9622], ["O", 0.4425, 0.3197, 0.7624], ["O", 0.5936, 0.5908, 0.7532], ["O", 0.6955, 0.5543, 0.7052], ["O", 0.9831, 0.4874, 0.6189], ["Zn", 0.2069, 0.6141, 0.7762], ["Zn", 0.9998, 0.6577, 0.6333], ["O", 0.5132, 0.5668, 0.9619], ["O", 0.1779, 0.8072, 0.6185], ["O", 0.1971, 0.3957, 0.8678], ["O", 0.2538, 0.1927, 0.9043], ["Zn", 0.2755, 0.1385, 0.7625], ["O", 0.6328, 0.0428, 0.7536], ["Zn", 0.55, 0.1969, 0.7592], ["Zn", 0.4496, 0.8992, 0.7422], ["Zn", 0.8337, 0.3168, 0.9438], ["O", 0.9487, 0.1556, 0.747], ["Zn", 0.1256, 0.7921, 0.6878], ["O", 0.3551, 0.1882, 0.9602], ["O", 0.1955, 0.1839, 0.7285], ["O", 0.2197, 0.1889, 0.6697], ["Al", 0.9209, 0.2848, 0.824], ["O", 0.0753, 0.2909, 0.8114], ["O", 0.4652, 0.9578, 0.6181], ["Zn", 0.6586, 0.2213, 0.6947], ["O", 0.3251, 0.5296, 0.9128], ["O", 0.5098, 0.1293, 0.7974], ["Zn", 0.8488, 0.8319, 0.6376], ["O", 0.5048, 0.5491, 0.6158], ["O", 0.5096, 0.4281, 0.8677], ["O", 0.8216, 0.8918, 0.7158], ["O", 0.3457, 0.3432, 0.8207], ["O", 0.6598, 0.3075, 0.9611], ["Al", 0.9845, 0.8451, 0.795], ["O", 0.1414, 0.7883, 0.9635], ["O", 0.0124, 0.0306, 0.9636], ["Zn", 0.7143, 0.5463, 0.7835], ["O", 0.6765, 0.6949, 0.6607], ["O", 0.4308, 0.6915, 0.8642], ["O", 0.9831, 0.6609, 0.9152], ["Zn", 0.7328, 0.1652, 0.8807], ["Zn", 0.8167, 0.3377, 0.6358], ["Al", 0.4479, 0.5888, 0.7368], ["O", 0.6879, 0.8376, 0.6169], ["O", 0.4791, 0.7397, 0.7182], ["O", 0.1768, 0.3053, 0.6191], ["O", 0.522, 0.6181, 0.817], ["Al", 0.5139, 0.2591, 0.8846], ["O", 0.6722, 0.7008, 0.9119], ["Zn", 0.3711, 0.4179, 0.7837], ["O", 0.8803, 0.3255, 0.9048], ["O", 0.7803, 0.8282, 0.8566], ["O", 0.8217, 0.5652, 0.8689], ["Al", 0.272, 0.5758, 0.8807], ["Al", 0.7865, 0.1284, 0.7328], ["Al", 0.761, 0.4327, 0.8432], ["O", 0.7251, 0.8629, 0.9606], ["O", 0.8266, 0.4048, 0.6737], ["O", 0.7202, 0.0785, 0.6988], ["Al", 0.1852, 0.2946, 0.8376], ["O", 0.419, 0.5815, 0.6655], ["O", 0.3004, 0.5027, 0.7591], ["Zn", 0.1596, 0.7862, 0.8952], ["Zn", 0.2407, 0.3188, 0.698], ["Al", 0.4281, 0.7095, 0.8276], ["O", 0.1373, 0.6156, 0.873], ["Zn", 0.3147, 0.4728, 0.6347], ["Al", 0.3395, 0.524, 0.9485], ["O", 0.5363, 0.4003, 0.6596], ["O", 0.7677, 0.1484, 0.6224], ["Zn", 0.911, 0.022, 0.8481], ["O", 0.8388, 0.3057, 0.7258], ["Zn", 0.7794, 0.7372, 0.7379], ["Al", 0.8445, 0.5625, 0.69], ["O", 0.8701, 0.7184, 0.7707], ["O", 0.3162, 0.8053, 0.9151], ["Al", 0.5015, 0.2495, 0.6414]]}, "definitions": "The barrier for holes is the channel's valence edge less the insulator's, and that for electrons is the insulator's conduction edge less the channel's. By our own rule, the glass's valence edge passes over one filled level for every 20 anions, which in oxides usually puts it 0.2 to 0.7 eV under the highest, and with nitrogen can put it further. Its conduction edge passes over up to as many empty levels that are spread over fewer than ten atoms.", "run_times": ["r²SCAN and HSE06 on the channel's crystal (4 atoms): 11 s on 16 vCPUs (Intel Xeon).", "melt, quench and vibrations of the glass with PET-MAD, 6 runs (132 atoms): 1,769 to 4,527 s each on 4 vCPUs (AMD EPYC, Intel Xeon).", "r²SCAN relaxation of the glass in the DFT code, 6 runs (132 atoms): 262 to 813 s each on 16 vCPUs (Intel Xeon).", "levels of the glass in the DFT code, once with HSE06 and twice with dielectric-dependent PBE0, 6 runs (132 atoms): 365 to 1,210 s each on 16 vCPUs (AMD EPYC, Intel Xeon).", "melt and quench of the insulator on the channel with PET-MAD, 10 runs (320 atoms): 1,174 to 2,878 s each on 16 vCPUs (AMD EPYC, Intel Xeon).", "r²SCAN relaxation of the stack in the DFT code, 10 runs (410 atoms): 334 to 1,357 s each on 16 vCPUs (Intel Xeon)."]}